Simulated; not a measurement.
{"formula": "V5P3N", "space_group": "P6_3/mcm", "property": "a calculation that gave no result", "of": {"calculation": "a metal's optical spectrum", "settings": {"wavelength": 633, "thickness": 10, "windows": true}}, "method": {"name": "a metal's optical spectrum, for the crystal as relaxed in r²SCAN", "program": "dft"}, "caution": "The crystal's structure or ground state is in some doubt; see the notes after the results.", "structure": {"cell": {"a": 6.836, "c": 5.068}, "sites": [["V", "4d", "1/3", "2/3", 0], ["V", "6g", 0.2306, 0, 0.25], ["P", "6g", 0.5951, 0, 0.25], ["N", "2b", 0, 0, 0]], "relaxed_in": "r²SCAN", "starting_structure": "a calculated one from the Materials Project"}, "ground_state": {"method": "r²SCAN", "program": "dft", "energy_above_hull_meV_per_atom": 95, "magnetic_order": "antiferromagnetic"}, "notes_on_the_results": {"notes": ["It was stopped before it finished.", "The remaining notes are on the crystal's structure and ground state.", "DFT often gives a metal weak moments that the real one lacks, so this one's may not be real."]}, "run_times": {"this_calculation": ["r²SCAN single point with independent-particle optics, unfinished (18 atoms, 640 k-points, 117 empty bands, spin-polarised): 5.0 h on 16 vCPUs (AMD EPYC)."]}}